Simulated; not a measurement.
{"material": "amorphous Ta₀.₆P₀.₄O₂.₅ on Si", "family": "amorphous insulators on silicon, germanium and other cubic channels", "design": {"channel": "Si", "host": "Ta", "guest": "P", "share": 0.4, "nitrogen": 0}, "what": "one cell of amorphous Ta₀.₆P₀.₄O₂.₅", "formula": "Ta18O75P12", "method": "Quenched from the melt with the learned potential PET-MAD, which also gave the vibrations, and relaxed with its cell in r²SCAN (our DFT code). The gap with vibrations is from one snapshot, so its difference from the gap at rest is noisy. A gap is at Γ. It passes over one filled level for every 20 anions, and up to as many empty ones that are spread over fewer than ten atoms. The optical permittivity is from r²SCAN in VASP.", "check_against_measurements": {"summary": "This method failed its check, against internal photoemission from one group on 12 channels and photoemission from seven groups on silicon. Between channels, a change in the insulator's conduction edge over the channel's valence edge was 0.68 eV off (root mean square), where 0.5 was allowed and predicting no change gives 0.70. A change of insulator was 0.69 eV off for electrons, against 0.64, and 0.87 for holes, against 0.92. Without silica, both were about twice as far off as predicting no change. Against internal photoemission, the conduction edges of insulators other than silica lay 0.5 eV too low on silicon, on average, and 0.5 eV too high on germanium. Barriers for holes were 0.7 eV too high on average, and Al₂O₃'s and HfO₂'s on silicon 0.9 to 2.3 eV too high. Nine of the alloy channels weren't compared, SiGe among them. The channel's gap, which the barrier for electrons subtracts, is unchecked, as are the density, the permittivity and the bonds.", "properties": {}}, "caveats": ["By our own rule, a cell is partly crystallised if its cations' strongest Bragg peak is over half a perfect crystal's. Glassy ones have 0.15 to 0.4 of it, and some lie between.", "The hybrid's gaps of these glasses can miss those of real films by about 2 eV either way. Silica's is 9.9 eV against a measured 8.9 (Afanas'ev and Stesmans, 2000)."], "quench_ps": 13.8, "partly_crystallised": false, "density_g_cm3": 4.831, "optical_permittivity_zz": 3.066, "gap_ev": {"r2scan": 3.942, "hse06": 5.046, "dielectric_dependent_pbe0": 6.547, "dielectric_dependent_pbe0_with_vibrations": 6.261}, "cations": {"P": {"anions_around": 4.0, "median_bond_angstrom": 1.536}, "Ta": {"anions_around": 5.722, "median_bond_angstrom": 1.984}}, "largest_force_left_ev_angstrom": 0.047, "structure_from_learned_potential": {"lattice_angstrom": [[11.86, 0.0, 0.0], [0.0, 11.86, 0.0], [0.0, 0.0, 11.86]], "sites_fractional": [["O", 0.0454, 0.683, 0.8635], ["O", 0.0772, 0.4337, 0.6529], ["O", 0.479, 0.9623, 0.2492], ["O", 0.0687, 0.8961, 0.1145], ["O", 0.3411, 0.5297, 0.0764], ["O", 0.7358, 0.9404, 0.6342], ["O", 0.4478, 0.8313, 0.941], ["O", 0.66, 0.3074, 0.9627], ["Ta", 0.8968, 0.518, 0.1443], ["O", 0.4779, 0.1933, 0.4517], ["Ta", 0.523, 0.4687, 0.5495], ["O", 0.7092, 0.8807, 0.936], ["O", 0.6247, 0.0898, 0.5335], ["Ta", 0.7682, 0.1059, 0.163], ["O", 0.9199, 0.8407, 0.9528], ["O", 0.5802, 0.627, 0.5476], ["P", 0.9492, 0.6296, 0.7955], ["O", 0.9628, 0.5001, 0.8248], ["O", 0.8215, 0.3145, 0.8387], ["O", 0.6786, 0.9056, 0.4362], ["P", 0.7886, 0.3138, 0.9688], ["P", 0.4697, 0.505, 0.063], ["Ta", 0.1918, 0.5133, 0.1359], ["O", 0.8406, 0.4233, 0.0163], ["O", 0.6223, 0.3745, 0.6348], ["O", 0.2479, 0.6047, 0.6141], ["Ta", 0.0595, 0.7701, 0.0133], ["O", 0.9088, 0.4903, 0.5358], ["O", 0.4791, 0.3745, 0.0744], ["O", 0.3578, 0.9353, 0.7496], ["P", 0.3851, 0.2805, 0.4146], ["O", 0.431, 0.7636, 0.61], ["O", 0.4297, 0.514, 0.6784], ["O", 0.6907, 0.1373, 0.7407], ["O", 0.7425, 0.4912, 0.2019], ["O", 0.593, 0.8196, 0.754], ["P", 0.8593, 0.4851, 0.4102], ["O", 0.0923, 0.2741, 0.8505], ["O", 0.8408, 0.9993, 0.0592], ["P", 0.1136, 0.1425, 0.8189], ["O", 0.0864, 0.566, 0.4821], ["O", 0.2558, 0.4783, 0.782], ["O", 0.5175, 0.5501, 0.1798], ["O", 0.9243, 0.6528, 0.0832], ["Ta", 0.387, 0.0889, 0.8156], ["P", 0.3184, 0.5702, 0.7143], ["P", 0.4864, 0.091, 0.5412], ["O", 0.8229, 0.0538, 0.4816], ["O", 0.3107, 0.9063, 0.1222], ["O", 0.273, 0.2159, 0.3933], ["Ta", 0.5955, 0.8679, 0.2869], ["O", 0.1436, 0.4682, 0.9737], ["Ta", 0.1091, 0.428, 0.8326], ["Ta", 0.7355, 0.2748, 0.7055], ["O", 1.0, 0.6309, 0.6642], ["O", 0.4388, 0.9853, 0.5027], ["O", 0.2408, 0.1508, 0.7799], ["O", 0.0338, 0.1058, 0.7332], ["O", 0.1742, 0.8493, 0.9412], ["O", 0.2211, 0.7578, 0.4091], ["O", 0.4522, 0.1404, 0.6548], ["O", 0.1458, 0.6617, 0.0973], ["Ta", 0.6344, 0.5581, 0.2889], ["P", 0.8301, 0.9299, 0.9513], ["O", 0.8316, 0.0039, 0.8442], ["O", 0.5023, 0.7814, 0.4082], ["O", 0.1877, 0.1026, 0.165], ["O", 0.8343, 0.2136, 0.0337], ["O", 0.5222, 0.5537, 0.963], ["O", 0.4118, 0.3223, 0.2977], ["P", 0.0255, 0.5282, 0.5868], ["O", 0.5408, 0.0175, 0.826], ["O", 0.344, 0.6691, 0.7934], ["O", 0.0372, 0.4552, 0.1592], ["O", 0.0297, 0.1935, 0.4476], ["O", 0.9243, 0.5457, 0.318], ["O", 0.6467, 0.2048, 0.1609], ["O", 0.4036, 0.6074, 0.463], ["Ta", 0.5285, 0.2219, 0.0418], ["O", 0.2214, 0.3449, 0.1577], ["O", 0.8598, 0.1579, 0.2774], ["Ta", 0.2785, 0.2193, 0.2198], ["O", 0.1137, 0.0826, 0.9351], ["Ta", 0.4373, 0.8078, 0.7861], ["O", 0.7456, 0.5374, 0.4254], ["O", 0.8559, 0.3586, 0.385], ["O", 0.4618, 0.2102, 0.8951], ["O", 0.8353, 0.6743, 0.795], ["O", 0.553, 0.0536, 0.0405], ["Ta", 0.8868, 0.2012, 0.435], ["Ta", 0.4644, 0.9254, 0.0781], ["Ta", 0.238, 0.6174, 0.4357], ["P", 0.7163, 0.9926, 0.5187], ["O", 0.3331, 0.0322, 0.9537], ["P", 0.4819, 0.7078, 0.5091], ["O", 0.8324, 0.2573, 0.589], ["O", 0.6658, 0.7082, 0.2896], ["O", 0.5598, 0.4565, 0.3985], ["O", 0.3862, 0.3704, 0.509], ["O", 0.5675, 0.8166, 0.1334], ["Ta", 0.6754, 0.9563, 0.788], ["O", 0.7057, 0.9803, 0.2354], ["Ta", 0.1908, 0.9805, 0.0474], ["O", 0.4003, 0.1781, 0.1319], ["O", 0.2276, 0.5456, 0.2912]]}, "structure_after_r2scan": {"lattice_angstrom": [[12.461, -0.183, -0.229], [-0.183, 11.64, 0.331], [-0.229, 0.331, 11.459]], "sites_fractional": [["O", 0.9912, 0.7154, 0.8509], ["O", 0.0732, 0.4348, 0.6462], ["O", 0.4519, 0.9771, 0.2402], ["O", 0.0958, 0.8691, 0.1332], ["O", 0.3403, 0.5317, 0.0695], ["O", 0.7394, 0.9339, 0.6622], ["O", 0.4506, 0.819, 0.9713], ["O", 0.6692, 0.3145, 0.9116], ["Ta", 0.895, 0.5189, 0.1366], ["O", 0.5113, 0.2049, 0.4538], ["Ta", 0.5236, 0.4727, 0.5491], ["O", 0.7234, 0.8548, 0.9532], ["O", 0.6453, 0.0842, 0.5372], ["Ta", 0.7205, 0.1309, 0.1692], ["O", 0.9239, 0.8826, 0.9986], ["O", 0.5711, 0.634, 0.5518], ["P", 0.9452, 0.6124, 0.7879], ["O", 0.0071, 0.5053, 0.843], ["O", 0.8428, 0.3082, 0.8352], ["O", 0.6803, 0.8875, 0.4598], ["P", 0.7896, 0.3148, 0.9559], ["P", 0.4602, 0.5375, 0.0401], ["Ta", 0.1863, 0.5025, 0.1208], ["O", 0.8316, 0.4249, 0.0116], ["O", 0.6193, 0.3776, 0.6378], ["O", 0.2474, 0.5828, 0.6048], ["Ta", 0.0498, 0.7741, 0.0055], ["O", 0.9096, 0.4892, 0.5296], ["O", 0.4948, 0.4146, 0.0171], ["O", 0.3775, 0.9074, 0.7734], ["P", 0.4099, 0.2763, 0.4092], ["O", 0.4283, 0.7545, 0.6224], ["O", 0.4288, 0.5062, 0.6811], ["O", 0.6744, 0.1308, 0.7513], ["O", 0.7455, 0.5393, 0.1835], ["O", 0.5871, 0.8092, 0.7809], ["P", 0.8448, 0.4865, 0.4079], ["O", 0.1021, 0.2437, 0.8082], ["O", 0.7912, 0.9932, 0.1066], ["P", 0.137, 0.1111, 0.8141], ["O", 0.0814, 0.582, 0.471], ["O", 0.2623, 0.4444, 0.7735], ["O", 0.5231, 0.5731, 0.1537], ["O", 0.9293, 0.6603, 0.0802], ["Ta", 0.3994, 0.0674, 0.8081], ["P", 0.3186, 0.5503, 0.7105], ["P", 0.5178, 0.0839, 0.5256], ["O", 0.8292, 0.0399, 0.4937], ["O", 0.3208, 0.8768, 0.1185], ["O", 0.3112, 0.1951, 0.3947], ["Ta", 0.5711, 0.8965, 0.3123], ["O", 0.1657, 0.4148, 0.9733], ["Ta", 0.1217, 0.4007, 0.8222], ["Ta", 0.7236, 0.2738, 0.7215], ["O", 0.0002, 0.6316, 0.6583], ["O", 0.4823, 0.9873, 0.4556], ["O", 0.2573, 0.1228, 0.7706], ["O", 0.0641, 0.0421, 0.7428], ["O", 0.1588, 0.8586, 0.9308], ["O", 0.2327, 0.7603, 0.3984], ["O", 0.467, 0.0979, 0.6411], ["O", 0.1394, 0.6457, 0.0523], ["Ta", 0.636, 0.5813, 0.2773], ["P", 0.8169, 0.939, 0.9926], ["O", 0.805, 0.0275, 0.8875], ["O", 0.4799, 0.786, 0.409], ["O", 0.2207, 0.084, 0.1734], ["O", 0.8131, 0.2107, 0.0362], ["O", 0.4879, 0.6133, 0.934], ["O", 0.4287, 0.322, 0.2861], ["P", 0.0231, 0.5338, 0.5761], ["O", 0.5463, 0.0039, 0.8665], ["O", 0.3263, 0.6478, 0.7934], ["O", 0.0353, 0.4618, 0.1402], ["O", 0.9955, 0.2309, 0.4487], ["O", 0.9232, 0.5151, 0.3108], ["O", 0.6404, 0.2668, 0.1427], ["O", 0.3973, 0.6028, 0.4642], ["Ta", 0.5265, 0.2516, 0.0163], ["O", 0.2137, 0.336, 0.1845], ["O", 0.8223, 0.1799, 0.2815], ["Ta", 0.2977, 0.2153, 0.214], ["O", 0.1472, 0.0845, 0.9472], ["Ta", 0.4463, 0.7676, 0.8226], ["O", 0.7572, 0.5712, 0.4108], ["O", 0.8006, 0.364, 0.401], ["O", 0.4715, 0.2088, 0.8669], ["O", 0.8295, 0.5918, 0.7742], ["O", 0.5676, 0.0897, 0.0635], ["Ta", 0.8596, 0.2069, 0.4442], ["Ta", 0.4651, 0.9447, 0.0778], ["Ta", 0.2358, 0.6155, 0.4266], ["P", 0.7269, 0.9789, 0.5351], ["O", 0.3568, 0.0297, 0.964], ["P", 0.4689, 0.7065, 0.5158], ["O", 0.8109, 0.2508, 0.602], ["O", 0.639, 0.7315, 0.3014], ["O", 0.5686, 0.4742, 0.3947], ["O", 0.4007, 0.3647, 0.502], ["O", 0.5846, 0.8669, 0.1489], ["Ta", 0.6709, 0.9508, 0.8138], ["O", 0.6549, 0.0375, 0.2878], ["Ta", 0.2058, 0.9598, 0.0607], ["O", 0.3953, 0.2198, 0.0934], ["O", 0.2208, 0.5481, 0.2779]]}, "run_times": ["r²SCAN and HSE06 on the channel's crystal in our DFT code (8 atoms): 26 s on 16 vCPUs (Intel Xeon).", "melt, quench and vibrations of the glass with PET-MAD, 6 runs (105 atoms): 2,458 to 2,575 s each on 4 vCPUs (AMD EPYC).", "r²SCAN relaxation of the glass in our DFT code, 6 runs (105 atoms): 384 to 1,016 s each on 16 vCPUs (AMD EPYC, Intel Xeon).", "levels of the glass in our DFT code, once with HSE06 and twice with dielectric-dependent PBE0, 6 runs (105 atoms): 274 to 601 s each on 16 vCPUs (AMD EPYC, Intel Xeon).", "melt and quench of the insulator on the channel with PET-MAD, 10 runs (216 atoms): 609 to 1,135 s each on 16 vCPUs (AMD EPYC, Intel Xeon).", "r²SCAN relaxation of the stack in our DFT code, 10 runs (216 atoms): 138 to 379 s each on 16 vCPUs (AMD EPYC, Intel Xeon)."]}